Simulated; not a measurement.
{"formula": "CaY3S4", "space_group": "Pmmm", "property": "orbital make-up of the electronic states", "method": {"name": "r²SCAN, with Löwdin's projections of the states", "program": "our DFT code", "known_error": "In our tests on 61 crystals, our DFT code and VASP agreed within 0.05 eV on a centre and 1 point on a share nine times in ten, but another choice of orbitals often changes a share by 10 to 60% of itself, and typically moves a centre by 0.1 eV, or by 0.3 for an early metal's d and 0.7 for a metal's p."}, "notes": ["Our DFT code projects the states on free atoms' orbitals, made orthogonal by Löwdin's method, and our own script averages over energy, so counts and shares are approximate.", "A shell's centre is the mean energy of the middle 80% of its filled states, over all its element's atoms, and its marks are the means around their 10% and 90% points. Its count includes its share of the bonds, so a formally empty shell has one too.", "Energies are from the Fermi level, and states are counted down to −17 eV. A shell may have gaps between its marks, so its centre is a mean and needn't be a level. Weight in a distant band can pull a mark far out, and the centre too.", "Densities of states are of both spins, and are converged to about 5%, except beside narrow peaks and in dips. Those at the Fermi level are averaged over about 0.1 eV, so beside a steep edge they take in its tail.", "The rest of the states lies in shells that aren't named, such as most elements' outer s, or in no orbital, as between the atoms. Most metals' empty p shells aren't projected on, so their neighbours' counts and shares take in part of that weight.", "The empty d shell of Ca is projected on for the shares, and not for the counts.", "The d shells of Ca and Y are wide enough to take in part of the neighbours' states, so their weight in the filled states and at the Fermi level can be too high."], "structure": {"cell": {"a": 3.925, "b": 5.544, "c": 7.889}, "sites": [["Ca", "1a", 0, 0, 0], ["Y", "1c", 0, 0, 0.5], ["Y", "2t", 0.5, 0.5, 0.2607], ["S", "1e", 0, 0.5, 0], ["S", "1g", 0, 0.5, 0.5], ["S", "2s", 0.5, 0, 0.2512]], "relaxed_in": "r²SCAN", "starting_structure": "a calculated one, made by putting other elements into a structure from the Materials Project or the Crystallography Open Database and relaxing it with the learned potential PET-OMat"}, "values": {"filled_shells": {"Y 4d": {"electrons_per_atom": 2.2, "centre_eV": null, "lower_mark_eV": null, "upper_mark_eV": -0.4}, "S 3p": {"electrons_per_atom": 4.8, "centre_eV": -5.37, "lower_mark_eV": -6.5, "upper_mark_eV": -4.5}}, "states_at_the_fermi_level_per_eV_per_atom": 0.35, "mean_states_per_eV_per_atom_in_ranges_from_the_fermi_level": {"−1.5 to 0 eV": 0.23, "−0.3 to 0 eV": 0.31, "0 to 0.3 eV": 0.42, "0 to 1.5 eV": 0.55}, "shares_at_the_fermi_level_percent": {"Y 4d": 74, "Ca 3d": 10, "S 3p": 8, "the rest": 8}, "states_at_the_fermi_level_per_eV_per_atom_of_its_element": {"Ca 3d": 0.28, "Y 4d": 0.7, "S 3p": 0.057}}, "ground_state": {"method": "r²SCAN", "program": "our DFT code", "energy_above_hull_meV_per_atom": 9, "magnetic_order": "none"}, "notes_on_the_results": {"notes": ["Part of Y 4d lies far down, among the s bands, which pull its lower mark down to −11.7 eV, and can pull its centre too, which comes out at −4.21 eV, so neither is given as a value.", "Within 1.5 eV of the Fermi level the density of states, per eV and atom and averaged over about 0.1 eV, is highest (0.78) at +1.45 eV. Within 1.5 eV of the Fermi level it is lowest (0.12) at the lower end of that range."]}, "run_times": {"this_property": ["Our DFT code, r²SCAN single point with density of states, 2 runs (8 atoms, 315 k-points, 1,836-point k-mesh for the density of states): 15 to 16 s each on 16 vCPUs (AMD EPYC).", "Of these, the runs added for the analysis of the shells (methods run: r²SCAN) used 4.0 vCPU-minutes.", "Of these, the runs added for the analysis of the Fermi level (methods run: r²SCAN) used 4.3 vCPU-minutes.", "A calculation may also rest on runs that weren't added for it."]}}